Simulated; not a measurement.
{"formula": "YCuSnS3", "space_group": "P2_1/m", "property": "spin–orbit splittings at the band edges", "method": {"name": "r²SCAN with spin–orbit coupling", "program": "dft", "known_error": "In our tests on 11 semiconductors with no atom heavier than tellurium, r²SCAN's split-off energies were typically 5% under the measured ones (in Carrier and Wei, arXiv:cond-mat/0403409), while its gaps are usually too narrow, and its spin splittings have had only one test against measurement (Sakano et al., arXiv:1205.3005)."}, "notes": ["The bands, and so the gap, were made self-consistent with spin–orbit coupling, with no atom moved.", "The crystal has an inversion, which with time reversal keeps every level twofold, so no band's spins are split.", "Coordinates of k are in the reciprocal axes of the conventional cell.", "The remaining notes are on the crystal's structure and ground state.", "r²SCAN puts Cu's and Ag's filled d levels too high, so such a compound's gap is typically 0.6 to 1.1 eV too narrow, and can close."], "structure": {"cell": {"a": 4.006, "b": 10.279, "c": 6.708, "beta": 106.36}, "sites": [["Y", "2a", 0, 0, 0], ["Cu", "2e", 0.4539, 0.25, 0.9482], ["Sn", "2e", 0.5911, 0.25, 0.5095], ["S", "2e", 0.0671, 0.25, 0.153], ["S", "4f", 0.3735, 0.0692, 0.7312]], "relaxed_in": "r²SCAN", "starting_structure": "a calculated one from the Alexandria database"}, "values": {"r²SCAN_gap_without_the_coupling_eV": 1.52, "r²SCAN_gap_with_the_coupling_eV": 1.5, "valence_top_at": "Γ", "conduction_bottom_at": "zone-boundary point k = (0, 0, 0.5)", "valence_spin_splitting_meV": 0, "valence_spin_splitting_coefficient_α_eV_Å": 0, "conduction_spin_splitting_meV": 0, "conduction_spin_splitting_coefficient_α_eV_Å": 0}, "ground_state": {"method": "r²SCAN", "program": "dft", "energy_above_hull_meV_per_atom": 27, "magnetic_order": "none"}, "notes_on_the_results": {"notes": ["Without the coupling, the valence edge at Γ has three levels within 274 meV. With it, the second pair of levels there lies 269 meV lower than the first, and the third 284 meV lower. The closest fit to one threefold level has a split-off energy of 24 meV. That doesn't count as a value, since unrelated levels can fit so small an energy by chance.", "Without the coupling, the conduction edge isn't a threefold level that lies clear of the other bands, so it gets no split-off energy."]}, "run_times": {"this_property": ["r²SCAN+SOC single point with band energies (12 atoms, 40 k-points, with a search for the band edges over many further k-points): 17 s on 16 vCPUs (AMD EPYC)."]}}